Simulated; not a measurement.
{"formula": "TlCd(NO2)3", "space_group": "R3", "property": "second-order optical susceptibility", "method": {"name": "r²SCAN perturbation theory to third order, for the electrons at low frequency with the ions held", "program": "The DFT code, with our own scripts for the figures over directions", "known_error": "In our tests on 17 crystals with gaps over 1.5 eV in r²SCAN, a main entry was typically 15% from the one measured with infrared light and at worst 3 times it, in NaNO₂, and small entries were far rougher."}, "notes": ["The response has local fields but no excitons, and keeps r²SCAN's own gap, which is about 2.5 eV on its k-mesh, though a mesh can miss the band edges.", "d is half of χ⁽²⁾, in Voigt's notation with x along a and z along c. Symmetry, and Kleinman's at low frequency, gives the entries that aren't listed, and all change sign in the inverted crystal.", "A powder's d is Kurtz and Perry's root mean square over orientations, which ignores phase matching. The largest d is a size, without its sign.", "Miller's ratio is the powder's d over the cube of the mean linear susceptibility.", "The tests that give the known error had no compound of Tl.", "The values leave out spin–orbit coupling.", "The remaining notes are on the crystal's structure and ground state.", "The gap of an oxide of Zn, Cd, In or tetravalent Sn in r²SCAN is often half the real one.", "With spin–orbit coupling a gap in r²SCAN is usually too narrow, so it needn't be nearer the real one than the gap without."], "caution": "The crystal's structure or ground state is in some doubt; see the notes after the results.", "values": {"powder_d_pm_per_V": 5.12, "largest_d_with_pump_and_harmonic_polarised_alike_pm_per_V": 8.29, "light_polarised_for_that_d": "along c", "d_pm_per_V": {"d33": -8.29, "d31": -2.72, "d11": -1.46, "d22": 0.16}, "refractive_indices_for_light_polarised": {"across c": 1.812, "along c": 1.817}, "miller_ratio_pm_per_V": 0.426}, "structure": {"cell": {"a": 7.615, "c": 9.151}, "sites": [["Tl", "3a", 0, 0, 0], ["Cd", "3a", 0, 0, 0.4758], ["N", "9b", 0.1699, 0.7814, 0.32], ["O", "9b", 0.0013, 0.7671, 0.2945], ["O", "9b", 0.1119, 0.3764, 0.4265]], "relaxed_in": "r²SCAN", "starting_structure": "a calculated one from the Materials Project"}, "ground_state": {"method": "r²SCAN", "program": "dft", "energy_above_hull_meV_per_atom": 106, "magnetic_order": "none"}, "notes_on_the_results": {"notes": ["The remaining notes are on the crystal's structure and ground state.", "Learned potentials relaxed some other structures of this formula and put them higher, and DFT didn't calculate them, so one may still be lower."]}, "run_times": {"this_property": ["r²SCAN DFPT Raman tensors and χ⁽²⁾ with their ground state (11 atoms, 5×5×5 k-mesh, further k-points of its own for the field's response): 43 s on 16 vCPUs (AMD EPYC)."]}}